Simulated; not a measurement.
{"formula": "Ta2CN", "space_group": "P4/mmm", "property": "Raman spectrum", "method": {"name": "harmonic modes at Γ, from force constants by perturbation theory in r²SCAN", "program": "The DFT code, with our own scripts for the modes and their symmetries", "known_error": "In our tests on 8 metals, half of 23 measured Raman lines were met within 2.1%, but three were 13 to 15% off."}, "notes": ["The k-points can move a metal's low modes far: in our tests a denser mesh raised one by half in one metal, and made a large imaginary one real in another.", "Wavevectors q are in the reciprocal axes of the conventional cell.", "The values leave out spin–orbit coupling."], "caution": "Some of these results are doubtful; see the notes after them.", "structure": {"cell": {"a": 3.129, "c": 4.434}, "sites": [["Ta", "1a", 0, 0, 0], ["Ta", "1d", 0.5, 0.5, 0.5], ["C", "1b", 0, 0, 0.5], ["N", "1c", 0.5, 0.5, 0]], "relaxed_in": "r²SCAN", "starting_structure": "an ordered model of a disordered alloy, made by putting other elements into a structure from the Materials Project or the Crystallography Open Database and relaxing it with the learned potential PET-OMat"}, "values": {"lines_allowed_by_symmetry": 0, "strongest_line_cm-1": null, "strongest_line_percent_of_area": null, "strongest_line_efficiency_1e-9_per_cm_per_sr": 0, "total_efficiency_1e-9_per_cm_per_sr": 0, "lines": [], "optical_modes_by_where_symmetry_allows_them": {"infrared": "3A2u + 3Eu"}}, "ground_state": {"method": "r²SCAN", "program": "dft", "energy_above_hull_meV_per_atom": 178, "magnetic_order": "none"}, "notes_on_the_results": {"notes": ["There is no first-order Raman line. Weaker scattering by pairs of phonons isn't calculated.", "Its harmonic spectrum, by frozen waves, has a mode of 78i cm⁻¹ at q = (1/2, 1/4, 1/4), so the crystal may distort at 0 K, and all of this is for the undistorted structure.", "The remaining notes are on the crystal's structure and ground state.", "Another structure of this formula, one from the Materials Project in space group I4_1/amd, lies 20 meV per atom below the crystal."]}, "run_times": {"this_property": ["r²SCAN DFPT Γ-point phonons with their ground state (4 atoms, 4,500 k-points): 2.5 min on 16 vCPUs (AMD EPYC)."]}}